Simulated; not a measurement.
{"fragment": "SiIOCH(CH3)2", "formula": "SiC3H7OI", "face": "Ti₅Si₃(0001)", "about": "Part of a network of reactions for the thermal atomic layer deposition of Ti5Si3 on itself. The slab was cut from the crystal at rev-vdW-DF2's lattice (a = 7.444, c = 5.105 Å), and is 7.7 Å thick, with its lowest 53% of atoms held and Si and Ti outermost. In rev-vdW-DF2 it had the lowest surface energy of 13 endings of 3 low-index faces that aren't polar, each in its smallest cell, at chemical potentials midway between those of the film's equilibria with its two neighbouring solids. It's a magnet in rev-vdW-DF2, with up to 0.3 μB on an atom, and the learned potentials that proposed its structures take no spin. In rev-vdW-DF2's tests of this slab with Cl, CO and an adatom, a finer k-mesh than the energies' moved an energy of adsorption by up to 0.005 eV (0.2%), and more held layers by 0.08 eV (3.8%), where the percentages are of those energies' mean size. The moments lie in the slab's held underside, and the calculated crystal has none. They vary by a few μB a cell with the method and the k-mesh, at little cost in energy. r²SCAN+rVV10 would make the clean slab a stronger magnet, and 10 meV an atom lower than without spin, but that state isn't used.", "method": "Plane-wave PAW DFT. rev-vdW-DF2 made the structures and vibrations, from starts that learned potentials proposed, and r²SCAN+rVV10, optB88-vdW and RPBE are single points on those structures. optB88-vdW is close kin to rev-vdW-DF2, so their agreement shows little, and RPBE has no dispersion, so it binds large fragments too weakly. A star marks what is adsorbed. Each fragment is alone in its cell on a clean face, where a film that grows is crowded and rough. Energies are electronic, with no zero-point energy unless they say so. The slab is Ti54Si36, with its lowest 48 atoms held, in a cell of 1.44 nm² by 25 Å, with a dipole correction. Its k-mesh is 2×2 shifted for structures and 3×3 shifted for energies, which are extrapolated from a Gaussian smearing of 0.2 eV. Each energy had a search for lower electronic states. rev-vdW-DF2's also tested for a magnet, and the other methods have spin only where it found one. Free molecules and solids were relaxed in rev-vdW-DF2 too, in cells and meshes of their own, and each method has one cutoff for them and the slab. Atoms count as bonded within 1.22 times the sum of their covalent radii plus 0.1 Å, and hollows of different stacking aren't told apart. Wavenumbers are with the slab held still, so by the reduced mass the stretch of a bond to one of its atoms is too low, by up to about half where that atom is much the lighter.", "search": "The learned potential PET-MAD relaxed 112 starts, which were made by docking it at random sites. It then tried 96 changes to the lowest. Another learned potential relaxed 144 more starts. DFT relaxed 4 of the proposed structures.", "known_errors": ["Against 9 binding energies of H, O and small molecules on Ru, Rh and Ir, derived from measurements, the mean absolute error was 0.33 eV (29% of the mean size) in rev-vdW-DF2, 0.49 (43%) in r²SCAN+rVV10, 0.33 (29%) in optB88-vdW and 0.29 (25%) in RPBE. In rev-vdW-DF2, all of them were too strong. RPBE's error is mostly that of NH₃ and two alkanes, which it binds too weakly or not at all. In rev-vdW-DF2, 7 differences between them of over 0.2 eV (0.61 on average) were 25% off, and 100% had the right sign. So rev-vdW-DF2 missed our pass mark (0.2 eV and 25%, with differences under 50% off and 85% right in sign). Trends between faces are barely tested. No measured case had a halogen, a precursor or a large ligand, or was on Mo or a compound.", "A random 75 early fragments were searched again, about three times as hard and from another seed. In rev-vdW-DF2 that found a state over 0.1 eV lower (3% of a mean formation energy) in 6 of them, by at most 0.8 eV. The larger ones among them had had about 50 to 65 starts on PET-MAD, where later ones have 112."], "first_starts_that_became_something_else_on_PET-MAD": {"SiOCH(CH3)2* + I*": 53, "CH3CH(CH3)O* + I* + Si*": 1}, "formation_energy_eV": {"reaction": "3 CH4(g) + H2O(g) + SiH4(g) + HI(g) → SiIOCH(CH3)2* + 6 H2(g)", "rev-vdW-DF2": -2.01, "r²SCAN+rVV10": -1.81, "optB88-vdW": -2.09, "RPBE": 0.11, "range": "2.20 eV, 146% of their mean size (0.28 eV without RPBE)", "signs": "differ, but only by RPBE's"}, "in_rev-vdW-DF2": {"bonded": "O to 1 Ti; Si to 3 Ti; I to 1 Ti", "bonds_to_the_slab_Å": {"O11–Ti(s)": [2.07], "Si12–Ti(s)": [2.44, 2.68, 2.86], "I13–Ti(s)": [2.87]}, "own_bonds_Å": {"C1–C5": 1.52, "C5–C7": 1.52, "C5–O11": 1.47, "O11–Si12": 1.75, "Si12–I13": 2.65}, "bader_charge_e": -0.91, "bader_charges_e": {"C1": 0.02, "C5": 0.43, "C7": 0.02, "O11": -1.34, "Si12": 0.37, "I13": -0.46}, "work_function_eV": {"clean": 4.54, "with_it": 4.26}, "d_band_centre_of_the_bonded_atoms_when_clean_eV": 0.95, "moment_of_the_cell_μB": {"clean": 2.07, "with_it": 1.86}, "largest_move_of_a_slab_atom_Å": 0.2, "wavenumbers_cm-1": "41 44 58 73 89 96 153 158 206 217 237 262 320 357 404 436 602 825 892 904 915 1079 1127 1157 1316 1331 1352 1366 1423 1425 1436 1447 2929 2938 2942 3007 3012 3016 3021", "poses_and_their_eV_above_it_on_the_structures_mesh": [["O to 1 Ti; Si to 3 Ti; I to 1 Ti", 0.0], ["O to 1 Ti; Si to 3 Ti; I to 1 Ti", 0.02]], "structure_Å": "C1 0.00 0.00 3.44; H2 0.43 0.28 4.42; H3 0.64 0.42 2.65; H4 -1.00 0.45 3.36; C5 -0.07 -1.51 3.33; H6 -0.75 -1.92 4.09; C7 1.27 -2.21 3.41; H8 1.16 -3.30 3.30; H9 1.95 -1.85 2.62; H10 1.73 -2.00 4.39; O11 -0.70 -1.86 2.04; Si12 -2.34 -2.40 1.77; I13 -2.01 -4.83 2.80; Ti(s) -0.43 -1.82 -0.01; Ti(s) -2.07 -4.57 -0.06; Ti(s) -3.67 -1.82 -0.18"}, "doubts": ["Some of these results are doubtful; see the notes after them."], "notes_on_the_results": {"doubts": ["It has no spin in r²SCAN+rVV10, which would make the slab a stronger magnet. Its energy includes rev-vdW-DF2's change with spin less the clean slab's, of -0.01 eV.", "It had the program's warning on its electronic state: unconfirmed state."]}, "run_times": ["a search for a fragment's poses with the learned potential PET-MAD (103 atoms): 898 s on 16 vCPUs (AMD EPYC).", "relaxations with a learned potential, and not DFT (103 atoms): 23 s on one shared H100.", "rev-vdW-DF2 relaxation of a slab, 5 runs (90 to 103 atoms): 360 to 1,266 s each on 16 vCPUs (AMD EPYC, Intel Xeon).", "rev-vdW-DF2 single point on a slab, with a search for lower electronic states, 4 runs (90 to 103 atoms): 38 to 9,352 s each on 16 vCPUs (AMD EPYC, Intel Xeon).", "r²SCAN+rVV10 single point on a slab, with a search for lower electronic states, 2 runs (90 to 103 atoms): 334 to 795 s each on 16 vCPUs (Intel Xeon).", "optB88-vdW single point on a slab, with a search for lower electronic states (90 atoms): 889 s on 16 vCPUs (AMD EPYC).", "RPBE single point on a slab, with a search for lower electronic states (90 atoms): 1,175 s on 16 vCPUs (AMD EPYC).", "rev-vdW-DF2 single point on a slab, with a search for lower electronic states (103 atoms): 966 s on 32 vCPUs (AMD EPYC).", "rev-vdW-DF2 force constants of an adsorbate by finite differences in the DFT code, 3 runs (103 atoms): 1,279 to 2,360 s each on 16 vCPUs (AMD EPYC, Intel Xeon).", "optB88-vdW single point on a slab, with a search for lower electronic states (103 atoms): 793 s on 32 vCPUs (AMD EPYC).", "RPBE single point on a slab, with a search for lower electronic states (103 atoms): 1,296 s on 32 vCPUs (AMD EPYC)."]}